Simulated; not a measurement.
{"formula": "Mg2Ru2Ga", "space_group": "P4/mbm", "property": "Bader charges", "method": {"name": "r²SCAN, with Bader's analysis of the density", "program": "our DFT code", "known_error": "In our tests on over 100 crystals, our DFT code's and VASP's mean charges of an element differed by 0.01 e in the median, and by about 0.3 e at most, in perchlorates, where our DFT code's match a calculation with all the electrons."}, "notes": ["A Bader charge is not an oxidation state: in a salt it's usually smaller, and in an alloy it also counts how the atoms share the space.", "Our own script averages the atoms' charges, and gives any maximum of the density on a bond between two like atoms of a non-metal or metalloid to those atoms.", "Electrons between the atoms, as in an electride, count as an atom's unless the density has a maximum there.", "The remaining notes are on the crystal's structure and ground state.", "r²SCAN can give a metal moments that are too large, or that the real one lacks, and can choose the wrong order."], "caution": "The crystal's structure or ground state is in some doubt; see the notes after the results.", "structure": {"cell": {"a": 6.314, "c": 4.217}, "sites": [["Mg", "4g", 0.1661, 0.6661, 0], ["Ru", "4h", 0.3646, 0.8646, 0.5], ["Ga", "2b", 0, 0, 0.5]], "relaxed_in": "r²SCAN", "starting_structure": "a calculated one from the Alexandria database"}, "values": {"mean_charges_e": {"Mg": 1.56, "Ru": -1.5, "Ga": -0.12}, "mean_basin_volumes_Å3": {"Mg": 6.2, "Ru": 26.7, "Ga": 18.3}}, "ground_state": {"method": "r²SCAN", "program": "our DFT code", "energy_above_hull_meV_per_atom": 68, "magnetic_order": "ferromagnetic"}, "notes_on_the_results": {"notes": ["The remaining notes are on the crystal's structure and ground state.", "The ground state leaves out spin–orbit coupling, which is strong on Ru, and can change or remove the moments, and with them the order and any gap."]}, "run_times": {"this_property": ["Our DFT code, r²SCAN single point with Bader charges (10 atoms, 512 k-points, spin-polarised): 83 s on 4 vCPUs (AMD EPYC)."]}}